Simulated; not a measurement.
{"formula": "Sr2ZnN2", "space_group": "I4/mmm", "property": "effective masses", "method": {"name": "r²SCAN without spin–orbit coupling or phonons, as the bare bands' conductivity masses, averaged over each edge's carriers at 300 K", "program": "The DFT code and BoltzTraP2 26.3.1", "known_error": "In our tests against HSE06 with spin–orbit coupling, r²SCAN's mean masses were 8% off for the electrons of 12 semiconductors and 13% off for the holes of nine, which were mostly too light."}, "notes": ["A carrier's mass is the harmonic mean over directions.", "The distance to the next band is the least at one k-point, among the states within 0.1 eV of the edge.", "Values are capped at 50 mₑ. A heavier mass is only rough, and the interpolation's noise can make it far too light.", "The remaining notes are on the crystal's structure and ground state.", "The gap in r²SCAN is typically 20 to 30% too narrow, by our tests."], "values": {"electron_mass_mₑ": 0.41, "electron_masses_by_direction_mₑ": {"in the ab plane": 0.67, "along c": 0.23}, "electron_density_of_states_mass_mₑ": 0.45, "effective_density_of_conduction_states_at_300_K_per_cm3": 7.5e+18, "conduction_bottom_at": "Γ", "distance_to_the_next_conduction_band_eV": 1.32, "hole_mass_mₑ": 1.1, "hole_masses_by_direction_mₑ": {"in the ab plane": 0.75, "along c": "over 50"}, "hole_density_of_states_mass_mₑ": 3.8, "effective_density_of_valence_states_at_300_K_per_cm3": 1.8e+20, "valence_top_at": "Γ", "distance_to_the_next_valence_band_eV": 0.0}, "structure": {"cell": {"a": 3.853, "c": 12.778}, "sites": [["Sr", "4e", 0, 0, 0.3415], ["Zn", "2a", 0, 0, 0], ["N", "4e", 0, 0, 0.1424]], "relaxed_in": "r²SCAN", "starting_structure": "a measured one from the Crystallography Open Database"}, "ground_state": {"method": "r²SCAN", "program": "dft", "energy_above_hull_meV_per_atom": 0, "magnetic_order": "none"}, "notes_on_the_results": {"notes": ["Holes, whose edge lies at Γ: 0.75 mₑ in the ab plane and 150 along c, with a harmonic mean of 1.12. Their density-of-states mass, with all bands and valleys, is 3.79 mₑ. Two bands meet at the edge."]}, "run_times": {"this_property": ["r²SCAN single point with band energies, 7 runs (5 atoms, 100 k-points): from 4 s (bands at 248 k-points) to 18 s (bands at 320 k-points) on 4 vCPUs, summing to 59 s.", "BoltzTraP2, band interpolation and Boltzmann transport (5 atoms, 3 bands, 767 irreducible k-points): 26 s on 4 vCPUs (AMD EPYC).", "Together these used 5.7 vCPU-minutes."]}}